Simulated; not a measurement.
{"material": "amorphous SiO₂/largely crystalline HfO₂ with an oxide layer of 50% La and 50% Pa", "family": "dipole layers between amorphous silica and largely crystalline hafnia", "design": {"dopant": "La", "codopant": "Pa", "share": 50}, "added_cations_1e14_per_cm2": {"La": 3.63, "Pa": 3.63}, "method": "Learned potentials made this structure. NEP89 quenched the two films, and PET-MAD relaxed them, and then, with every mass set to 25 u, melted the middle of the stack at 5000 K, held it at 3200 K for 4.5 ps, cooled it to 1400 K in 9 ps and then to 100 K, and relaxed it. r²SCAN at 500 eV (PAW, Γ point, dipole correction) then relaxed it for up to 12 steps, towards 0.12 eV/Å. Atoms tagged 0 stayed where the potentials put them, and those tagged 2 moved as one body. The undoped stacks' and crystalline oxides' values were calculated beforehand in the DFT code, with the same PAW files. A threshold shift is the vacuum step of a blank, which is the same stack with a layer of HfO₂, less this stack's.", "check_against_measurements": "This method missed its check: for six elements, differences between mean shifts were 0.32 V off, where 0.25 was allowed and predicting no change gives 0.44. That supports a large change's direction, and not its size. The other quantities are unchecked. No measured shift was compared for Pa.", "limits": "There is no silicon channel, gate metal or fixed charge, and the layer was put at the interface by hand. The potentials have no explicit long-range electrostatics. PET-MAD's energies favour large dipoles more than r²SCAN's do, so it probably exaggerates differences between layers. The slab's free faces can set its gap. The melt's height is fixed by an assumed volume for each oxide, which the added thickness mostly repeats.", "note": "This is one small glass. Its step scatters from glass to glass by 0.6 to 1.2 V, depending on the layer, so only the mean of many is a prediction. A state's shares are as the DFT code divides it among the atoms, and another division would give other shares.", "zero_of_the_shifts": "The blank only adds HfO₂ to HfO₂, which should shift nothing, yet its vacuum step lies 0.26 ± 0.05 V from that of the stack with no layer, for an unknown cause. So the zero of these shifts is unsure by about that much, and those from the blank were mostly more negative than the measured ones.", "threshold_shift_of_all_cells_V": {"mean": -0.387, "standard_error": 0.07, "cells": 128, "mean_from_the_stack_with_no_layer": -0.122}, "r2SCAN": {"vacuum_step_hafnia_less_silica_eV": -1.301, "slab_gap_eV": 2.592, "highest_filled_state_shares": {"O": 0.94, "Si": 0.04, "Hf": 0.01, "Pa": 0.0, "La": 0.01}, "lowest_empty_state_shares": {"O": 0.1, "Si": 0.0, "Hf": 0.01, "Pa": 0.88, "La": 0.0}, "threshold_shift_V": -0.243, "largest_force_left_eV_per_angstrom": 0.1, "dopants": {"La": {"effective_coordination_number": 5.11, "oxygen_bond_angstrom": 2.454, "share_of_its_oxygens_on_Si": 0.26, "share_of_its_oxygens_on_Hf": 0.63}, "Pa": {"effective_coordination_number": 5.14, "oxygen_bond_angstrom": 2.169, "share_of_its_oxygens_on_Si": 0.22, "share_of_its_oxygens_on_Hf": 0.74}}, "Si_O_Si_bridges": 44, "oxygens_on_one_Si": 9, "O_O_bonds": 0}, "structure_from_the_learned_potentials": {"cell_angstrom": [10.5, 10.5, 30.0], "elements": "O Si Si Si O O O Si O O O O O O O Si O O Si Si O O Si O O Si O O Si O Si O Si O Si O O O Si O O O O O Si Si O O O Si O O O O Si O O Si O O O O O Si O Si O Si Si Si O O O O O Hf O Hf O O Hf Hf Hf Hf Hf O O O Hf O O O O Hf O Hf O O O O O O O O O O O O O Hf O Hf Hf O Hf Hf O O O O Hf Hf O O O Hf O O Hf O Hf Hf Hf O O O Hf O O O O Hf O O Pa La O O O O Pa O La Pa O Pa O O La O O O La O O O O O", "tags": "111010100110101011000100100011101000011111101111011010101000010100111010111121111111212121222221221212221222122122211111211122211122221122122121111111111111111111111111", "positions_angstrom": [[1.386, 4.633, 12.682], [7.44, 9.324, 10.474], [2.523, 7.672, 10.747], [6.634, 8.382, 7.588], [4.8, 8.542, 15.824], [3.826, 2.789, 8.903], [7.233, 6.605, 13.621], [9.465, 2.589, 8.356], [0.504, 2.255, 7.892], [9.435, 4.015, 12.739], [0.969, 8.284, 10.746], [0.215, 10.23, 7.85], [8.755, 10.277, 10.539], [9.564, 5.928, 6.169], [6.186, 10.035, 11.294], [0.152, 10.073, 6.214], [1.672, 6.004, 15.287], [5.584, 3.448, 10.89], [8.408, 1.641, 5.919], [4.251, 2.934, 7.364], [5.741, 6.997, 7.59], [5.534, 7.977, 12.684], [5.97, 5.375, 7.511], [7.142, 5.053, 6.447], [7.537, 5.358, 11.445], [5.689, 0.572, 6.181], [8.088, 7.968, 7.045], [10.138, 7.206, 8.479], [9.836, 1.005, 10.712], [3.954, 4.91, 13.39], [6.275, 4.886, 10.552], [8.391, 1.663, 7.554], [4.059, 3.053, 10.487], [6.766, 9.087, 9.03], [2.854, 0.858, 6.227], [1.548, 0.157, 5.555], [4.211, 0.313, 5.511], [0.837, 0.771, 10.067], [0.488, 6.961, 9.832], [2.767, 6.758, 12.066], [4.317, 1.875, 13.908], [10.196, 6.44, 13.525], [3.137, 4.318, 10.86], [4.683, 4.481, 7.064], [10.416, 5.261, 12.396], [4.865, 9.142, 11.784], [7.715, 7.958, 11.292], [1.957, 0.768, 13.16], [3.076, 2.492, 6.302], [0.622, 7.106, 14.732], [2.104, 6.658, 9.5], [6.43, 4.784, 8.947], [10.346, 5.862, 10.865], [9.149, 4.119, 7.96], [9.416, 2.54, 13.391], [2.651, 0.53, 7.837], [3.764, 8.72, 10.654], [9.586, 7.378, 6.946], [9.504, 0.503, 5.521], [8.792, 3.213, 5.52], [6.974, 1.133, 5.331], [3.631, 1.73, 11.317], [6.045, 9.573, 6.676], [3.49, 1.076, 12.794], [5.433, 1.809, 7.218], [8.686, 4.574, 6.466], [9.246, 2.297, 9.916], [6.734, 6.795, 12.025], [2.887, 5.111, 12.248], [1.196, 0.878, 8.471], [4.189, 10.106, 12.86], [10.424, 8.464, 6.048], [1.2, 2.768, 20.93], [4.918, 2.696, 20.909], [0.476, 4.568, 18.209], [7.176, 4.023, 20.422], [10.078, 1.306, 22.854], [2.698, 9.871, 20.777], [4.854, 7.751, 21.036], [6.56, 0.116, 18.955], [2.998, 3.514, 20.456], [10.106, 8.895, 20.477], [9.546, 5.695, 18.883], [6.363, 9.126, 20.412], [6.578, 5.085, 24.243], [2.801, 9.028, 18.951], [4.829, 9.037, 24.607], [5.689, 8.158, 18.698], [4.83, 7.669, 23.137], [4.251, 0.39, 17.509], [3.074, 3.834, 22.657], [6.578, 6.552, 22.848], [10.081, 3.834, 22.66], [10.078, 5.083, 24.246], [3.076, 1.305, 22.852], [9.496, 9.067, 17.256], [4.825, 3.787, 24.607], [1.331, 9.033, 24.609], [9.228, 0.252, 16.156], [10.077, 6.553, 22.852], [8.909, 4.358, 15.656], [1.33, 3.786, 24.619], [1.327, 0.976, 24.669], [8.328, 0.98, 24.668], [1.425, 8.091, 21.032], [8.324, 6.231, 24.666], [6.585, 3.832, 22.66], [4.829, 0.978, 24.661], [8.265, 2.29, 21.038], [4.828, 2.419, 23.136], [6.585, 9.082, 22.654], [5.899, 9.46, 17.054], [1.327, 7.668, 23.134], [1.327, 6.23, 24.666], [8.329, 7.67, 23.135], [2.174, 0.293, 17.796], [8.114, 6.064, 17.651], [8.523, 5.352, 20.581], [7.629, 8.609, 16.403], [10.119, 7.649, 18.847], [10.078, 10.33, 24.24], [5.016, 4.425, 17.498], [5.742, 5.004, 19.348], [3.679, 3.208, 18.625], [3.08, 6.554, 22.852], [6.58, 10.333, 24.239], [10.08, 9.082, 22.653], [2.912, 1.098, 19.642], [4.936, 1.384, 19.258], [8.206, 8.32, 20.926], [1.327, 2.421, 23.143], [8.33, 2.423, 23.141], [3.077, 10.33, 24.238], [8.333, 3.788, 24.618], [0.657, 1.712, 18.08], [5.872, 2.562, 17.444], [3.077, 5.082, 24.244], [6.582, 1.304, 22.849], [2.808, 5.447, 20.196], [4.83, 6.23, 24.669], [8.331, 9.036, 24.61], [4.398, 1.776, 15.861], [3.077, 9.082, 22.652], [3.74, 3.651, 16.052], [7.96, 6.197, 15.57], [4.048, 6.637, 14.831], [9.354, 10.202, 19.013], [5.974, 5.393, 15.982], [8.457, 3.311, 18.806], [10.468, 2.316, 14.65], [0.589, 0.014, 14.601], [1.43, 8.451, 14.332], [8.111, 2.302, 16.432], [10.0, 1.903, 19.769], [0.925, 9.564, 16.865], [3.858, 6.981, 19.301], [4.774, 10.387, 20.751], [2.386, 1.207, 15.978], [1.332, 3.854, 16.216], [3.719, 6.085, 17.473], [0.773, 0.106, 20.62], [5.448, 6.233, 11.012], [7.311, 10.172, 13.9], [6.231, 0.602, 15.735], [7.998, 1.968, 13.941], [9.97, 7.444, 15.87], [9.48, 9.682, 13.717], [9.925, 1.452, 12.251]]}, "structure_after_r2SCAN": {"cell_angstrom": [10.5, 10.5, 30.0], "elements": "O Si Si Si O O O Si O O O O O O O Si O O Si Si O O Si O O Si O O Si O Si O Si O Si O O O Si O O O O O Si Si O O O Si O O O O Si O O Si O O O O O Si O Si O Si Si Si O O O O O Hf O Hf O O Hf Hf Hf Hf Hf O O O Hf O O O O Hf O Hf O O O O O O O O O O O O O Hf O Hf Hf O Hf Hf O O O O Hf Hf O O O Hf O O Hf O Hf Hf Hf O O O Hf O O O O Hf O O Pa La O O O O Pa O La Pa O Pa O O La O O O La O O O O O", "tags": "111010100110101011000100100011101000011111101111011010101000010100111010111121111111212121222221221212221222122122211111211122211122221122122121111111111111111111111111", "positions_angstrom": [[1.356, 4.691, 12.679], [7.437, 9.342, 10.466], [2.557, 7.665, 10.678], [6.634, 8.382, 7.588], [4.565, 8.724, 15.766], [3.826, 2.789, 8.903], [7.154, 6.662, 13.594], [9.465, 2.589, 8.356], [0.504, 2.255, 7.892], [9.412, 4.038, 12.67], [1.014, 8.298, 10.683], [0.215, 10.23, 7.85], [8.759, 10.282, 10.522], [9.564, 5.928, 6.169], [6.178, 10.068, 11.271], [0.152, 10.073, 6.214], [1.5, 6.074, 15.299], [5.568, 3.451, 10.9], [8.408, 1.641, 5.919], [4.251, 2.934, 7.364], [5.741, 6.997, 7.59], [5.491, 8.008, 12.634], [5.97, 5.375, 7.511], [7.142, 5.053, 6.447], [7.508, 5.375, 11.444], [5.689, 0.572, 6.181], [8.088, 7.968, 7.045], [10.138, 7.206, 8.479], [9.834, 1.01, 10.704], [3.916, 4.976, 13.404], [6.255, 4.887, 10.548], [8.391, 1.663, 7.554], [4.048, 3.054, 10.481], [6.766, 9.087, 9.03], [2.854, 0.858, 6.227], [1.548, 0.157, 5.555], [4.211, 0.313, 5.511], [0.837, 0.772, 10.07], [0.513, 6.964, 9.804], [2.765, 6.783, 12.028], [4.24, 1.866, 13.845], [10.1, 6.469, 13.477], [3.116, 4.306, 10.875], [4.683, 4.481, 7.064], [10.386, 5.296, 12.359], [4.851, 9.164, 11.713], [7.682, 7.968, 11.27], [1.894, 0.792, 13.133], [3.076, 2.492, 6.302], [0.477, 7.169, 14.693], [2.118, 6.628, 9.462], [6.43, 4.784, 8.947], [10.345, 5.889, 10.835], [9.149, 4.119, 7.96], [9.349, 2.581, 13.339], [2.651, 0.53, 7.837], [3.804, 8.699, 10.55], [9.586, 7.378, 6.946], [9.504, 0.503, 5.521], [8.792, 3.213, 5.52], [6.974, 1.133, 5.331], [3.598, 1.711, 11.26], [6.045, 9.573, 6.676], [3.422, 1.063, 12.726], [5.433, 1.809, 7.218], [8.686, 4.574, 6.466], [9.245, 2.305, 9.919], [6.686, 6.815, 11.986], [2.868, 5.133, 12.239], [1.196, 0.878, 8.471], [4.093, 10.084, 12.765], [10.424, 8.464, 6.048], [0.917, 2.953, 20.826], [4.627, 2.9, 20.808], [0.301, 4.701, 18.255], [6.886, 4.189, 20.337], [9.771, 1.52, 22.757], [2.43, 10.039, 20.677], [4.513, 7.973, 20.932], [6.31, 0.267, 18.903], [2.719, 3.71, 20.33], [9.82, 9.075, 20.378], [9.302, 5.782, 18.868], [6.076, 9.314, 20.349], [6.271, 5.298, 24.145], [2.566, 9.178, 18.854], [4.522, 9.25, 24.51], [5.483, 8.293, 18.632], [4.522, 7.882, 23.039], [4.044, 0.517, 17.449], [2.767, 4.048, 22.559], [6.271, 6.766, 22.751], [9.774, 4.048, 22.562], [9.77, 5.297, 24.148], [2.769, 1.519, 22.754], [9.289, 9.152, 17.16], [4.518, 4.001, 24.51], [1.024, 9.247, 24.511], [8.993, 0.264, 15.929], [9.77, 6.767, 22.755], [8.803, 4.412, 15.648], [1.023, 4.0, 24.522], [1.02, 1.19, 24.572], [8.021, 1.194, 24.571], [1.124, 8.29, 20.935], [8.017, 6.445, 24.569], [6.278, 4.046, 22.562], [4.522, 1.192, 24.564], [7.975, 2.461, 20.939], [4.522, 2.632, 23.038], [6.278, 9.296, 22.556], [5.701, 9.588, 16.998], [1.02, 7.882, 23.036], [1.02, 6.444, 24.569], [8.022, 7.884, 23.037], [1.942, 0.436, 17.709], [7.925, 6.153, 17.583], [8.195, 5.543, 20.531], [7.415, 8.68, 16.336], [9.809, 7.779, 18.778], [9.771, 10.544, 24.142], [4.832, 4.541, 17.382], [5.463, 5.191, 19.245], [3.418, 3.365, 18.501], [2.773, 6.768, 22.755], [6.273, 10.547, 24.141], [9.773, 9.296, 22.555], [2.632, 1.27, 19.532], [4.678, 1.552, 19.182], [7.92, 8.528, 20.842], [1.02, 2.635, 23.046], [8.023, 2.636, 23.044], [2.77, 10.543, 24.141], [8.026, 4.002, 24.52], [0.38, 1.867, 17.96], [5.7, 2.692, 17.422], [2.77, 5.296, 24.146], [6.275, 1.518, 22.751], [2.607, 5.638, 20.096], [4.523, 6.444, 24.572], [8.024, 9.25, 24.512], [4.226, 1.869, 15.787], [2.77, 9.295, 22.554], [3.588, 3.735, 15.954], [7.821, 6.241, 15.515], [3.837, 6.787, 14.762], [9.123, 10.374, 18.869], [5.837, 5.487, 15.891], [8.296, 3.526, 18.756], [10.364, 2.357, 14.62], [0.472, 0.064, 14.507], [1.323, 8.495, 14.299], [7.962, 2.351, 16.337], [9.756, 2.071, 19.708], [0.703, 9.718, 16.746], [3.671, 7.137, 19.169], [4.489, 10.587, 20.671], [2.214, 1.321, 15.9], [1.15, 3.906, 16.257], [3.563, 6.212, 17.36], [0.497, 0.296, 20.525], [5.412, 6.232, 10.984], [7.267, 10.192, 13.928], [6.097, 0.716, 15.723], [7.909, 2.035, 13.854], [9.794, 7.553, 15.788], [9.417, 9.695, 13.583], [9.907, 1.46, 12.252]]}, "run_times": ["melt and quench of 2 cells with the learned potential PET-MAD, 64 runs (168 atoms): 1,933 to 6,230 s each on 4 vCPUs (AMD EPYC, Intel Xeon).", "r²SCAN relaxation, 128 runs (168 atoms): 371 to 2,107 s each on 16 vCPUs (AMD EPYC, Intel Xeon).", "HSE06 single point, 4 runs (168 atoms): 621 to 896 s each on 16 vCPUs (AMD EPYC, Intel Xeon)."]}